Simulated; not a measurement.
{"formula": "Ba2YbAg5S6", "space_group": "C2/m", "property": "Bader charges", "method": {"name": "r²SCAN, with Bader's analysis of the density", "program": "our DFT code", "known_error": "In our tests on over 100 crystals, our DFT code's and VASP's mean charges of an element differed by 0.01 e in the median, and by about 0.3 e at most, in perchlorates, where our DFT code's match a calculation with all the electrons."}, "notes": ["Sites are numbered by element in the order of the structure's list, and are given only where an element's atoms differ by 0.05 e or more.", "A Bader charge is not an oxidation state: in a salt it's usually smaller, and in an alloy it also counts how the atoms share the space.", "Our own script averages the atoms' charges, and gives any maximum of the density on a bond between two like atoms of a non-metal or metalloid to those atoms.", "Electrons between the atoms, as in an electride, count as an atom's unless the density has a maximum there.", "The values leave out spin–orbit coupling.", "The remaining notes are on the crystal's structure and ground state.", "r²SCAN binds trivalent Yb too weakly, by about 0.6 eV for each Yb atom beyond its usual error, and divalent YbCl₂ by 0.4, in our tests against measurement. It also puts Yb's filled 4f levels too high, which narrows the gap of a compound of divalent Yb or closes it.", "r²SCAN can give a metal moments that are too large, or that the real one lacks, and can choose the wrong order."], "caution": "The crystal's structure or ground state is in some doubt; see the notes after the results.", "structure": {"cell": {"a": 13.972, "b": 4.166, "c": 11.172, "beta": 94.76}, "sites": [["Ag", "2a", 0, 0, 0], ["Ag", "4i", 0.0187, 0, 0.2529], ["Ag", "4i", 0.355, 0, 0.0422], ["Ba", "4i", 0.2538, 0, 0.6999], ["Yb", "2d", 0, 0.5, 0.5], ["S", "4i", 0.1247, 0, 0.4524], ["S", "4i", 0.1585, 0, 0.1003], ["S", "4i", 0.4133, 0, 0.2657]], "relaxed_in": "r²SCAN", "starting_structure": "a guess, made by putting other elements into another crystal's structure, and relaxing or resizing it with learned potentials"}, "values": {"mean_charges_e": {"Ag": 0.35, "Ba": 1.49, "Yb": 1.82, "S": -1.09}, "charges_of_unlike_sites_e": {"Ag1": 0.29, "Ag2": 0.33, "Ag3": 0.39, "S1": -1.3, "S2": -0.9, "S3": -1.06}, "mean_basin_volumes_Å3": {"Ag": 19.9, "Ba": 26.0, "Yb": 15.1, "S": 26.3}}, "ground_state": {"method": "r²SCAN", "program": "our DFT code", "energy_above_hull_meV_per_atom": 0, "magnetic_order": "ferromagnetic", "kind_of_order_is_decided_in_this_method": false}, "notes_on_the_results": {"notes": ["The remaining notes are on the crystal's structure and ground state.", "The magnetic order is undecided, since the lowest states are too close to rank with confidence.", "The ground state's Fermi level lies about 0.2 eV below a gap of about 1.8 eV, with 1 hole between them for every 14 atoms.", "With an open 4f shell on Yb, the crystal may really have a gap: in our tests r²SCAN left none in NaYbS₂, to which HSE06 gave 2.2 eV."]}, "run_times": {"this_property": ["Our DFT code, r²SCAN single point with Bader charges (14 atoms, 320 k-points, spin-polarised): 3.0 min on 16 vCPUs (Intel Xeon)."]}}